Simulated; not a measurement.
{"formula": "Y2Au2GeSi", "space_group": "P3m1", "property": "Bader charges", "method": {"name": "r²SCAN, with Bader's analysis of the density", "program": "our DFT code", "known_error": "In our tests on over 100 crystals, our DFT code's and VASP's mean charges of an element differed by 0.01 e in the median, and by about 0.3 e at most, in perchlorates, where our DFT code's match a calculation with all the electrons."}, "notes": ["Sites are numbered by element in the order of the structure's list, and are given only where an element's atoms differ by 0.05 e or more.", "A Bader charge is not an oxidation state: in a salt it's usually smaller, and in an alloy it also counts how the atoms share the space.", "Our own script averages the atoms' charges, and gives any maximum of the density on a bond between two like atoms of a non-metal or metalloid to those atoms.", "Electrons between the atoms, as in an electride, count as an atom's unless the density has a maximum there.", "The values leave out spin–orbit coupling."], "values": {"mean_charges_e": {"Y": 1.8, "Au": -1.36, "Ge": -0.54, "Si": -0.35}, "charges_of_unlike_sites_e": {"Au1": -1.45, "Au2": -1.27}, "mean_basin_volumes_Å3": {"Y": 15.3, "Au": 26.3, "Ge": 21.2, "Si": 20.1}}, "structure": {"cell": {"a": 4.344, "c": 7.618}, "sites": [["Y", "1a", 0, 0, 0], ["Y", "1a", 0, 0, 0.499], ["Au", "1b", "1/3", "2/3", 0.2336], ["Au", "1c", "2/3", "1/3", 0.7223], ["Ge", "1b", "1/3", "2/3", 0.7844], ["Si", "1c", "2/3", "1/3", 0.2764]], "relaxed_in": "r²SCAN", "starting_structure": "a calculated one from the Open Quantum Materials Database"}, "ground_state": {"method": "r²SCAN", "program": "our DFT code", "energy_above_hull_meV_per_atom": 9, "magnetic_order": "none"}, "run_times": {"this_property": ["Our DFT code, r²SCAN single point with Bader charges (6 atoms, 972 k-points): 37 s on 4 vCPUs (Intel Xeon)."]}}